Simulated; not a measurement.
{"formula": "Sr2LaPtO6", "space_group": "Fm-3m", "property": "plasma frequency and Fermi velocity", "method": {"name": "r²SCAN", "program": "The DFT code and BoltzTraP2 26.3.1", "known_error": "In our tests on 28 metals, its plasma frequencies missed the measured ones by 13% in the median and were mostly too high, most of all in the magnets Fe and FeSn, at 1.7 and 2.6 times the measured."}, "notes": ["BoltzTraP2 interpolated the bands from 56 irreducible k-points. The sums over the Fermi surface are at 300 K, without spin–orbit coupling. The plasma frequency is Drude's, unscreened. All electrons are taken to have one mean free path λ, which isn't calculated. Correlations that make electrons heavier are left out.", "These are the figures of the magnetic order that is given, and can change much with that order.", "The remaining notes are on the crystal's structure and ground state.", "Without a U, r²SCAN can turn an insulating oxide or halide with moments into a metal.", "The magnetic orders were compared without spin–orbit coupling, which is strong on Pt, and can change which is lowest.", "r²SCAN can give a metal moments that are too large, or that the real one lacks, and can choose the wrong order."], "caution": "The crystal's structure or ground state is in some doubt; see the notes after the results.", "structure": {"cell": {"a": 8.486}, "sites": [["Sr", "8c", 0.25, 0.25, 0.25], ["La", "4a", 0, 0, 0], ["Pt", "4b", 0.5, 0.5, 0.5], ["O", "24e", 0.2699, 0, 0]], "relaxed_in": "r²SCAN", "starting_structure": "a calculated one from the Alexandria database"}, "values": {"plasma_frequency_eV": 1.86, "rms_fermi_velocity_1e5_m_per_s": 2.36, "resistivity_times_mean_free_path_1e-16_ohm_m2": 35.0, "spin_polarisation_of_current_percent": -99}, "ground_state": {"method": "r²SCAN", "program": "dft", "energy_above_hull_meV_per_atom": 118, "magnetic_order": "ferromagnetic"}, "notes_on_the_results": {"notes": ["The mean plasma frequency is 0.10 eV for the majority spin and 1.85 eV for the minority spin, which add in squares. In these sums the two spins have 0.01 and 0.35 states per eV and atom, with root-mean-square velocities of 0.83 and 2.39 × 10⁵ m/s. With one relaxation time, the current's spin polarisation is 99%, in favour of the minority spin.", "The remaining notes are on the crystal's structure and ground state.", "The Pt ions lie on a symmetry axis and, by a rough count from the net moment, may have their d level partly filled. Uniform strains that split it led to no clearly lower state, but no run started from a Jahn–Teller distortion that alternates from ion to ion. So r²SCAN could have missed a gap that needs such a distortion, or an order of the orbitals or charges.", "Spin–orbit coupling takes the ground state's largest spin moment from 0.37 to 0.08 μB."]}, "run_times": {"this_property": ["r²SCAN single point with band energies (10 atoms, 8×8×8 k-mesh, bands at 29 k-points, spin-polarised): 25 s on 4 vCPUs (Intel Xeon).", "r²SCAN single point with band energies, 2 runs (10 atoms, 8×8×8 k-mesh, spin-polarised): 14 s (bands at 320 k-points) and 30 s (bands at 56 k-points) on 16 vCPUs (Intel Xeon).", "BoltzTraP2, band interpolation and Boltzmann transport, 2 runs (10 atoms, 5 bands): 4 s (29 irreducible k-points) and 5 s (56 irreducible k-points) on 4 vCPUs (AMD EPYC).", "Together these used 14 vCPU-minutes."]}}